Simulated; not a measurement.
{"film": "amorphous InGaZnO₄", "defect": "one added H", "method": "Plane-wave PAW DFT in VASP 6.6.1, with the potentials In_d, Ga_d_GW, Zn, O and H, at 450 eV, in a periodic amorphous cell of about 72 metal atoms, made self-consistent at the one k-point (¼, ¼, ¼). Each run begins with a rough one in PBEsol, which in a charged cell gives a BRMIX warning, as it starts from neutral atoms. Every run is a single point at a structure that r²SCAN relaxed in our DFT code, in a cell that a learned potential had quenched. A defect's structure is a minimum from a search about one site. It needn't be the lowest there, nor its charge the stable one. The cell has one defect for about 100 O, and a uniform background cancels any charge. Its O are matched to the perfect film's by the least movement, which also names any vacant site, and a distance from the defect is from the nearest of that site and its H. r²SCAN and LAK are meta-GGAs, and HSE06 is a screened hybrid. A shift is a core electron's binding energy, as XPS sees it, less its element's mean in the perfect cell. An initial-state shift has no hole, and is that of the depth of r²SCAN's 1s level, for the metals too. A shift with the hole comes from the cost in total energy of taking an electron from one atom's O 1s, In 3d, Ga 2p or Zn 2p shell and out of the cell, while the valence electrons relax, without spin, and the atoms and the other core electrons are held. That cost less the 1s level's depth is set against its mean over eight O, or two atoms of that metal, drawn at random from the perfect cell, and the difference is added to the initial-state shift. A defect's cell is aligned with the perfect one on the levels of the half of the atoms that lie furthest from the defect. The atoms described are any hydroxyl's O, the nearest metal to any H on metal and, where electrons are trapped, the nearby metal or pair of metals whose spheres gain most s electrons in r²SCAN. Beside an H, those must also match the metals that hold the electrons in our DFT code. If that leaves no O or no metal, the most changed one is added, which is that within 4 Å whose 1s level the defect moves most, up or down. In, Ga and Zn count as bonded to O within 2.65, 2.35 and 2.5 Å, and to H within 2.45, 2.2 and 2.25, and H to O within 1.3.", "film's_making": "The film is modelled by 8 cubic, periodic and stoichiometric cells of 168 atoms, with no surface and no hydrogen of their own. A learned potential cooled each from a melt, at 10 K/ps from 1,900 to 700 K, at no pressure. r²SCAN relaxed the cells to zero pressure, though a cube keeps a shear stress of about 1 GPa, and aged them: it put a vacancy (neutral, and +2) or a proton at each O, or a hydride beside each metal atom, relaxed, undid that and relaxed again, and kept any form that was over 0.04 eV lower with no O–O or metal–metal bond. A wider search can still find lower ones. A sputtered or ALD film isn't made so, and its structure may differ.", "known_errors": "An initial-state shift can have the wrong sign beside a defect: in our first 450 or so defects, r²SCAN's hole added 0.4 to 1.0 eV at a hydroxyl, and took 0.3 to 1.0 eV from a metal with trapped electrons, 0.2 ± 0.1 from a hydride's metal and 0.1 ± 0.2 from an O beside a vacancy. Beside a charged defect that was alone, with no free carriers, the shifts would be roughly 0.2 eV higher for each positive charge and lower for each negative one, which can be 100% of them, and that isn't added. The few drawn atoms leave the zero of the shifts with a hole unsure by about 0.04 eV, or 8% of a shift of 0.5 eV. In five defects' cells, a cutoff of 600 eV or four k-points moved r²SCAN's shifts by at most 0.01 eV, or 2% of their mean size. Between gases, such shifts were within about 5% of those of PySCF with all electrons, though each metal had only two or three gases. No larger cell was tried, and no second code has repeated a film.", "lab_check": "Against hydroxyls' measured O 1s shifts in eight crystalline hydroxides and oxyhydroxides, r²SCAN's were 14% (0.16 eV) off on average, mostly too small, which passes our bar of 25%. LAK's and HSE06's were 12% off. In amorphous InGaZnO₄, ZnGa₂O₄ and ZnAl₂O₄, seven separations of O 1s from a metal's line, less the same in that metal's own oxide, were 92% (0.23 eV) off in r²SCAN, which misses that bar, though the sources themselves scatter by 0.1 to 0.3 eV. The shifts of metal–metal bonds in GaSe and InSe had the right sign and were 33% too small, but are too few for a test. No shift at a vacancy or a hydride was checked.", "series": "XPS shifts: added H atoms in amorphous InGaZnO₄", "cell": {"name": "cell 2, site 134", "atoms_with_no_defect": "In24 Ga24 Zn24 O96", "side_Å": 12.93, "film's_density_g/cm³": 5.84}, "charge": "+1", "hydrogen_is": "a hydroxyl", "atoms_within_4_Å_of_the_defect_or_described_below,_by_their_numbers_in_this_cell,_xyz_in_Å": "H 168: 0.00 0.00 0.00; O 152: -0.62 -0.49 -0.58; O 157: 0.58 -0.01 1.71; O 134: 2.11 -0.32 -1.03; Ga 46: -1.56 0.77 -1.68; In 14: -0.55 -1.77 1.64; In 0: 0.78 -1.71 -1.89; O 96: 0.06 1.65 -2.22; In 9: 2.60 -0.23 1.30; O 90: 0.96 -2.84 0.45; In 16: 1.99 1.83 -1.41; O 160: -3.17 -0.17 -0.81; O 84: -2.68 -1.04 1.97; O 88: 3.09 1.62 0.48; O 146: -1.26 2.14 2.64; In 13: 0.61 1.38 3.33; Zn 62: -2.57 0.81 2.50; Zn 52: -3.24 -1.87 0.39; O 119: -0.67 -3.16 -2.02; O 72: -1.80 -3.41 0.89; O 91: -2.23 0.07 -3.27; O 125: -2.45 2.40 -2.00; Zn 55: -0.46 3.65 1.56", "atoms": [{"line": "O 1s of atom 152", "is": "a hydroxyl's O", "neighbours_(and_how_many_O_each_metal_has)": "Ga at 1.91 Å (5 O), In at 2.27 Å (6 O), In at 2.57 Å (6 O); H at 0.982 Å", "from_the_defect_Å": 0.98, "in_the_perfect_film": "Ga at 1.85 Å (5 O), In at 2.14 Å (6 O), In at 2.24 Å (6 O)", "moved_from_there_Å": 0.37, "initial-state_shift_in_r²SCAN_eV": 0.97, "of_which_the_change_from_the_perfect_film_eV": 1.38, "shift_with_the_hole_eV": {"r²SCAN": 1.69, "LAK": 1.85, "HSE06": 1.73}}, {"line": "In 3d of atom 0", "is": "the most changed metal within 4 Å", "neighbours": "O at 2.05, 2.11, 2.22, 2.25, 2.27 and 2.61 Å; nearest metal Zn at 3.04 Å", "from_the_defect_Å": 2.66, "in_the_perfect_film": "O at 2.06, 2.11, 2.14, 2.27, 2.33 and 2.54 Å; nearest metal Zn at 3.08 Å", "moved_from_there_Å": 0.1, "initial-state_shift_in_r²SCAN_eV": 0.29, "of_which_the_change_from_the_perfect_film_eV": 0.38, "shift_with_the_hole_eV": {"r²SCAN": 0.25, "LAK": 0.28, "HSE06": 0.25}}], "other_atoms_within_4_Å": {"columns": "the atom (and its neighbours), its distance from the defect in Å, its initial-state shift in r²SCAN, and the change in that from the perfect film, in eV", "rows": ["O 157 (In3) 1.81 0.29 0.40", "O 134 (In3Zn) 2.37 -0.17 0.14", "Ga 46 (5 O) 2.41 0.32 0.20", "In 14 (6 O) 2.48 0.39 0.36", "O 96 (InGa2) 2.77 0.12 0.00", "In 9 (5 O) 2.92 0.41 0.13", "O 90 (In3Ga) 3.04 0.32 0.20", "In 16 (5 O) 3.04 0.04 0.03", "O 160 (InGa2Zn) 3.28 0.34 0.16", "O 84 (InGaZn2) 3.48 0.32 0.10", "O 88 (In4) 3.52 0.34 0.06", "O 146 (InZn3) 3.63 0.13 0.20", "In 13 (6 O) 3.66 0.22 0.21", "Zn 62 (4 O) 3.68 0.26 -0.01", "Zn 52 (4 O) 3.77 0.71 0.27", "O 119 (In2Zn) 3.81 -0.21 0.32", "O 72 (In2GaZn) 3.96 0.61 0.18", "O 91 (In2Ga2) 3.96 0.18 0.03", "O 125 (InGa2) 3.97 -0.17 -0.01", "Zn 55 (4 O) 4.00 0.15 0.23"]}, "initial-state_shifts_in_r²SCAN_of_the_cell's_95_O_other_than_a_hydroxyl's": {"mean_change_from_the_perfect_film_of_the_12_within_4_Å_eV": 0.15, "greatest_eV": {"here": 0.76, "at_the_same_sites_in_the_perfect_film": 0.64}, "number_over_+0.8_eV": {"here": 0, "at_the_same_sites_in_the_perfect_film": 0}}, "rough_addition_to_the_shifts_beside_the_defect_if_it_were_alone,_with_no_background_or_free_carriers,_as_a_point_charge_in_the_film's_calculated_static_permittivity_eV": 0.2, "mean_seconds_for_one_hole_on_16_vCPUs,_with_the_last_two_starting_from_r²SCAN's_orbitals": {"the start in PBEsol": 292, "r²SCAN": 515, "LAK": 588, "HSE06": 3242}, "run_times": ["r²SCAN ground state, with core levels and field gradients, in VASP, 2 runs (168 to 169 atoms): 807 to 1,333 s each on 16 vCPUs (AMD EPYC, Intel Xeon).", "single points with a core hole in r²SCAN, then LAK, then HSE06, in VASP, 2 runs (169 atoms): 4,637 to 4,639 s each on 16 vCPUs (AMD EPYC).", "LAK ground state, with core levels and field gradients, in VASP (169 atoms): 698 s on 16 vCPUs (Intel Xeon).", "HSE06 ground state, with core levels and field gradients, in VASP (169 atoms): 4,703 s on 16 vCPUs (Intel Xeon)."]}